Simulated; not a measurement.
{"formula": "Zn5In", "space_group": "C2/m", "property": "optical response and colour of a metal", "method": {"name": "r²SCAN", "program": "dft", "known_error": "In our tests on 21 metals, its reflectance near 633 nm missed the measured one by 4 percentage points in the median, but by 19 to 28 in copper, TiN and AuAl₂, and in an earlier test by 38 in VN."}, "notes": ["The spectrum is that of independent particles, without local fields or spin–orbit coupling. The free electrons' damping isn't calculated, but taken as 0.1 eV. The transitions between bands are smeared by 0.1 eV, and their lifetimes, which would smooth peaks and dips, are left out.", "A reflectance is a flat surface's at normal incidence, and the colour is that of its mirror reflection in daylight. They and ε are means over polarisations. The film is free-standing and has that mean ε, and the sunlight is AM1.5G. The sphere is far smaller than the wavelength, and a value for a range is a mean over photon energy. The dip is the lowest clear local minimum from 390 to 750 nm, and its place is only rough.", "The lowest plasmon is taken as the first energy at which ε₁ rises through zero with an ε₂ under 2, or under 5 if that zero is sharp. The strongest peak of energy loss can lie far higher. Over 8 eV ε₁ often grazes zero, so the plasmon can be many eV wide, and another zero could have counted. Its energy hasn't been tested against measurement."], "caution": "The crystal's structure or ground state is in some doubt; see the notes after the results.", "values": {"unscreened_plasma_energy_of_free_electrons_eV": 8.32, "least_unscreened_plasma_energy_over_polarisations_eV": 7.3, "polarisation_of_plasmon_and_onset": "in the direction in which the crystal conducts best", "lowest_plasmon_eV": 11.75, "interband_onset_eV": null, "reflectance_percent": {"450 nm": 80, "550 nm": 76, "633 nm": 75, "650 nm": 74}, "permittivity_at_633_nm": {"ε1": -21, "ε2": 31}, "dip_in_reflectance": {"wavelength_nm": 670, "reflectance_percent": 74}, "interband_ε2": {"0.5 eV": 70, "0.75 eV": 55, "1 eV": 42, "1.25 eV": 39, "1.5 eV": 32, "2 eV": 30, "3 eV": 11, "5 eV": 1.8}, "plasmonic_quality_−ε1/ε2_at_633_nm": 0.68, "colour_CIELAB": {"L*": 90, "a*": 0, "b*": -3, "C*": 3}, "sunlight_absorbed_by_an_opaque_piece_percent": 20, "daylight_through_a_10_nm_film_percent": 11, "width_of_hyperbolic_range_eV": 0.0, "absorption_of_a_small_sphere_in_water_um2_per_um3": {"400 to 700 nm": 6.7, "700 to 1350 nm": 2.4}, "mean_interband_ε2_from_800_to_2500_nm": 47}, "structure": {"cell": {"a": 12.162, "b": 2.72, "c": 6.225, "beta": 89.01}, "sites": [["Zn", "2a", 0, 0, 0], ["Zn", "4i", 0.3053, 0, 0.647], ["Zn", "4i", 0.3287, 0, 0.1053], ["In", "2c", 0, 0, 0.5]], "relaxed_in": "r²SCAN", "starting_structure": "a calculated one from the Alexandria database"}, "ground_state": {"method": "r²SCAN", "program": "dft", "energy_above_hull_meV_per_atom": 86, "magnetic_order": "none"}, "notes_on_the_results": {"notes": ["The free electrons' plasma energy is 8.32 eV (9.5 along b, 8.0 at 41° from c and 7.3 at 42° from a). The plasmon is given for light polarised in the direction in which the crystal conducts best. With the transitions between bands, the lowest plasmon lies at 11.75 eV, where that polarisation's ε₁ rises through zero and ε₂, with the free electrons' part, is 0.57.", "For light polarised in the direction in which the crystal conducts best, the ε₂ of the transitions between bands is already over 1 at 0.3 eV, the lowest energy that is looked at, so no onset is given. A clear window, in which it stays under 1 just above the plasmon, is looked for only where the plasmon lies under 5 eV.", "At 633 nm, by axis, ε is −33 + 21i along b, −22 + 43i at 26° from a and −9.3 + 29i at 25° from c. Depending on the polarisation, the reflectance runs from 66 to 84%, a contrast of 18 points.", "The absorption of a small sphere of it in water has no strong, clear peak between 0.5 and 5 eV, but rises to 80 μm² per μm³ by 5 eV. The sphere's plasmon needs ε₁ near −3.5 and a small ε₂.", "The remaining notes are on the crystal's structure and ground state.", "The crystal's relaxation moved far from the starting structure."]}, "run_times": {"this_property": ["r²SCAN single point with independent-particle optics (6 atoms, 640 k-points, 70 bands, k·p interpolation between the k-points): 1.7 min on 4 vCPUs (AMD EPYC)."]}}